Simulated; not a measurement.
{"formula": "Rb4TlLa3S8", "space_group": "R-3m", "property": "relaxed structure and formation energy", "method": {"name": "r²SCAN+rVV10", "program": "dft"}, "notes": ["A learned potential took the relaxation's first steps, and DFT finished it. No distortion of lower symmetry was looked for, except any that an order of spins or orbitals brings, so the crystal may be unstable against one.", "The values with spin–orbit coupling rest on a further run, with no atom moved. All the others leave it out.", "The hull is built from a list of measured and predicted phases of these elements, in the same method. Most of those were relaxed by a learned potential and then loosely by DFT, which in a few left the potential's cell as it was.", "Without spin–orbit coupling, which lowers free atoms of Tl, Pb, Bi and Po, the cohesive energy is too high.", "A label such as Rb1 counts that element's sites, in the structure's order.", "Our list of phases has no other structure of this formula, so none was compared.", "Without spin–orbit coupling, a narrow gap in r²SCAN+rVV10 of a compound of Sb, Te, Hg or Tl can be too wide as well as too narrow."], "caution": "Some of these results are doubtful; see the notes after them.", "structure": {"cell": {"a": 8.45, "c": 22.925}, "sites": [["Rb", "3a", 0, 0, 0], ["Rb", "9e", 0.5, 0, 0], ["Tl", "3b", 0, 0, 0.5], ["La", "9d", 0.5, 0, 0.5], ["S", "6c", 0, 0, 0.2339], ["S", "18h", 0.1622, 0.8378, 0.5671]], "relaxed_in": "r²SCAN+rVV10", "before_relaxation": {"source": "a calculated one from the Alexandria database", "space_group": "R-3m", "cell": {"a": 8.536, "c": 23.176}, "sites": [["Rb", "3a", 0, 0, 0], ["Rb", "9e", 0.5, 0, 0], ["Tl", "3b", 0, 0, 0.5], ["La", "9d", 0.5, 0, 0.5], ["S", "6c", 0, 0, 0.2325], ["S", "18h", 0.1639, 0.8361, 0.5664]]}}, "values": {"formation_energy_eV_per_atom": -1.789, "energy_above_hull_meV_per_atom": 54, "cohesive_energy_eV_per_atom": 4.47, "band_gap_eV": 0.73, "density_g_per_cm3": 4.29, "volume_Å3_per_atom": 29.53, "magnetic_order": "none", "formation_energy_with_spin_orbit_eV_per_atom": -1.784, "band_gap_with_spin_orbit_eV": 0.7, "dimensions_of_bonding": 3, "is_polar": false, "nearest_neighbours_Å": {"Tl–S": 2.83, "La–S": 2.89, "Rb–S": 3.32}, "neighbours": {"Rb1": "6 S at 3.39 Å [RbS₆ octahedron, angles 80 to 100°]", "Rb2": "6 S (4 at 3.32 and 2 at 3.34 Å) [RbS₆ octahedron, angles 77 to 103°]", "Tl": "6 S at 2.83 Å [TlS₆ octahedron, angles 87 to 93°]", "La": "6 S (2 at 2.89 and 4 at 2.91 Å) [LaS₆ octahedron, angles 84 to 96°]", "S1": "3 La at 2.89 Å and 3 Rb at 3.34 Å", "S2": "1 Tl at 2.83 Å, 2 La at 2.91 Å and 3 Rb (2 at 3.32 and 1 at 3.39 Å)"}, "lowest_mixture_of_other_formulas": [{"formula": "RbLaS2", "space_group": "R-3m", "share_of_atoms": 0.75, "formation_energy_eV_per_atom": -2.191, "structure_is_from": "the Materials Project"}, {"formula": "RbTlS2", "space_group": "C2/c", "share_of_atoms": 0.25, "formation_energy_eV_per_atom": -0.799, "structure_is_from": "the Materials Project"}], "energy_above_that_mixture_meV_per_atom": 54}, "notes_on_the_results": {"notes": ["Through its 6 S, Tl shares edges with 6 La. Through its 6 S, La shares edges with 2 Tl and 4 La. That count leaves out Rb.", "The formation energy is relative to bcc Rb, hcp Tl, double hcp La and orthorhombic S₈.", "No moments survive from a start with parallel spins.", "Whether the band gap is direct is left open, since the calculated cell is nearly 4 copies of a smaller one, whose bands it folds together."], "on_the_method": {"known_error": "On compounds with a large volume per atom in our tests, it missed measured formation enthalpies by 0.06 eV per atom and volumes by 1.7% on average. Its competing phases and elements may have used any of our builds. Put on one zero, their energies agreed within 0.13 meV per atom in nine of ten, but about one magnetic run in fifty ended in another state."}}, "run_times": {"relaxation_and_ground_state": ["The learned potential PET-MAD, first guess at the structure, which DFT may not use (16 atoms): 10 s on 4 vCPUs (Intel Xeon).", "r²SCAN+rVV10 single point, 2 runs (16 atoms): 17 s (3×3×3 k-mesh) and 28 s (25 k-points, spin-polarised) on 4 vCPUs (Intel Xeon).", "r²SCAN+rVV10 single point, 2 runs (16 atoms): 9 s (128 k-points) and 11 s (108 k-points) on 16 vCPUs (Intel Xeon).", "r²SCAN+rVV10 relaxation (16 atoms, 50 k-points, 5 steps): 10 s on 16 vCPUs (Intel Xeon).", "r²SCAN+rVV10 single point with band energies, 2 runs (16 atoms, 4×4×4 k-mesh): 11 s (bands at 19 k-points) and 15 s (bands at 50 k-points) on 16 vCPUs (Intel Xeon).", "r²SCAN+rVV10+SOC single point with band energies (16 atoms, 3×3×3 k-mesh, bands at 9 k-points): 19 s on 16 vCPUs (Intel Xeon).", "Together these used 24 vCPU-minutes."]}}